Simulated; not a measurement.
{"material": "amorphous As₃₃Ge₃₂Se₃₅", "family": "selector and phase-change alloys", "design": {"base": "As", "second": "Se", "second_percent": 35, "third": "Ge", "third_percent": 32, "fourth": null, "fourth_percent": 0}, "nominal_atomic_percent": {"As": 33.0, "Ge": 32.0, "Se": 35.0}, "method": "One cell of this glass, which learned potentials quenched from the melt and DFT then relaxed. One cell's values scatter about the glass's. The melts were cooled under a load, which was chosen to bring six trial glasses near their measured densities. So fast a quench leaves more disorder than a real glass has, and the composition may really crystallise or unmix. VASP then calculated the cells in r²SCAN+rVV10 at one k-point, without spin. A cell counts as relaxed if no force is over 0.15 eV/Å. A learned potential proposes how the ions follow a strain or a field, and directions in which it slides are pinned. That can leave one cell's modulus a fifth too high. The moduli are Voigt's averages, an upper bound. Neighbours are counted within 0.4 Å of the sum of their covalent radii but not across four-membered rings, and their means are over the atoms. The mean bond length averages each kind of bond's median. The formation energy is from the elements' crystals and molecules, whose runs had their own cutoff and k-meshes, with no correction. The electrons' responses are plain r²SCAN's. The spectrum is of independent electrons on a finer mesh, with the empty bands raised by HSE06's shift. Tauc's line is fitted where α is 100,000 to 400,000 per cm. The index is at 1550 nm, from that spectrum alone. The index leaves out the defects' absorption, below the Tauc gap or under 0.25 eV in r²SCAN. A nearly gapless cell's index can be a fifth from the others'.", "check_against_measurements": {"summary": "Against measurements on chalcogenide films and glasses, this method's mean error, and its root-mean-square error in a change, were: density 3% low and 4% (32 cases, and 1 with no value); Young's modulus 14% low and 20% (32 cases); index 7% high and 11% (18 cases); dielectric constant κ 4% high and 24% (8 cases, and 2 with no value); Tauc gap 22% low and 29% (27 cases). Over amorphous materials of all sorts, they were 1% high and 2% for 50 bond lengths, and 1% high and 13% for 53 coordination numbers. Between like materials the Tauc gap did no better than predicting no change. There were too few cases to judge dielectric constant κ. No formation energy or thermal conductivity was compared.", "properties": {"density": {"bar": "met", "least_change_taken_as_resolved": "10%"}, "Young's modulus": {"bar": "missed, with an error in a change of 20%, against a bar of 13% and 44% for predicting no change", "least_change_taken_as_resolved": "22%"}, "refractive index": {"bar": "missed, with an error in a change of 11%, against a bar of 3.5% and 22% for predicting no change", "least_change_taken_as_resolved": "13%"}, "mean bond length": {"bar": "missed, with an error in a change of 2.7% among films, against a bar of 2% and 22% for predicting no change", "least_change_taken_as_resolved": "4%"}, "mean coordination number": {"bar": "missed, with an error in a change of 13% (15% among films), against a bar of 10% and 69% for predicting no change", "least_change_taken_as_resolved": "17%"}}, "failed": {"Tauc gap, between like materials": "an error in a change of 29%, against a bar of 9% and 24% for predicting no change"}}, "atoms_in_the_cell": {"As": 34, "Ge": 33, "Se": 36}, "density_g_per_cm3": 4.826, "youngs_modulus_gpa": 32.124, "mean_coordination": 2.932, "mean_bond_length_angstrom": 2.456, "formation_energy_ev_per_atom": -0.041, "bulk_modulus_gpa": 21.521, "shear_modulus_gpa": 12.837, "failures": [], "structure_from_the_learned_potential": {"cubic_cell_side_angstrom": 13.966, "positions_angstrom": {"As": [[10.656, 6.371, 10.415], [0.508, 5.289, 11.644], [5.457, 8.389, 7.983], [1.875, 10.173, 11.614], [9.156, 7.058, 8.561], [9.254, 8.373, 1.239], [0.091, 11.167, 1.113], [6.27, 1.152, 12.606], [7.543, 13.147, 13.357], [6.624, 11.356, 5.514], [3.623, 9.692, 6.956], [8.183, 2.174, 11.2], [7.419, 9.47, 6.874], [0.753, 3.378, 10.097], [3.988, 11.582, 8.583], [4.701, 10.057, 4.693], [9.63, 10.768, 0.478], [3.188, 3.201, 7.625], [1.134, 13.676, 10.692], [8.011, 10.976, 8.76], [9.319, 3.215, 8.278], [12.717, 1.073, 8.556], [6.572, 4.704, 7.495], [3.235, 11.71, 3.576], [5.245, 6.482, 6.4], [1.053, 9.222, 13.818], [0.038, 10.715, 8.44], [3.517, 13.729, 4.964], [7.312, 4.575, 11.251], [12.506, 2.454, 10.576], [5.413, 4.199, 9.662], [12.023, 11.827, 9.593], [5.205, 3.038, 6.181], [2.455, 1.734, 10.652]], "Ge": [[11.908, 9.992, 0.883], [1.494, 13.846, 6.364], [11.272, 7.509, 7.063], [13.234, 11.011, 6.126], [9.678, 3.727, 5.869], [7.89, 4.738, 2.627], [11.322, 4.258, 9.334], [10.202, 11.599, 7.85], [2.842, 5.704, 12.415], [4.715, 12.929, 1.975], [4.297, 6.983, 10.775], [10.132, 1.596, 1.601], [8.191, 0.012, 1.653], [13.156, 2.856, 6.907], [11.298, 9.662, 10.622], [3.123, 5.666, 7.322], [12.602, 0.49, 0.269], [5.038, 12.89, 6.731], [13.455, 4.324, 13.658], [2.597, 6.432, 0.829], [6.834, 10.676, 2.783], [1.441, 2.329, 6.109], [10.308, 4.085, 2.006], [8.964, 9.084, 9.955], [6.334, 1.876, 9.599], [3.86, 2.15, 3.007], [5.999, 4.452, 13.342], [1.264, 4.923, 3.459], [1.176, 8.525, 6.898], [1.691, 12.585, 8.5], [8.294, 6.829, 12.948], [10.265, 0.915, 8.382], [11.974, 4.892, 3.789]], "Se": [[10.55, 1.084, 13.234], [5.768, 11.701, 0.149], [2.328, 6.845, 9.224], [10.029, 5.955, 5.101], [2.707, 12.401, 12.038], [13.204, 12.393, 13.189], [3.318, 0.654, 1.102], [5.338, 0.015, 10.635], [11.895, 0.185, 2.487], [0.205, 6.048, 1.271], [13.439, 13.228, 5.275], [3.601, 5.121, 2.56], [9.124, 11.832, 2.574], [4.094, 9.319, 11.537], [1.476, 6.316, 5.758], [1.347, 2.304, 3.702], [12.508, 7.824, 9.624], [0.447, 9.548, 4.745], [6.075, 6.673, 0.147], [3.813, 3.57, 12.895], [7.727, 8.435, 3.054], [8.096, 2.84, 4.375], [6.35, 1.087, 7.202], [2.898, 8.766, 1.337], [6.866, 3.013, 1.068], [7.519, 8.855, 11.8], [10.945, 10.17, 6.019], [11.98, 8.759, 12.763], [6.412, 0.122, 3.242], [12.86, 5.074, 7.692], [9.819, 13.525, 6.486], [11.68, 2.596, 5.01], [0.384, 2.121, 0.107], [9.507, 13.671, 10.214], [11.111, 4.731, 13.755], [11.36, 8.175, 2.393]]}}, "structure_relaxed_by_dft": {"cubic_cell_side_angstrom": 13.889, "positions_angstrom": {"As": [[10.634, 6.325, 10.336], [0.48, 5.291, 11.646], [5.391, 8.421, 8.018], [1.775, 10.142, 11.642], [9.11, 7.11, 8.55], [9.166, 8.194, 1.387], [0.037, 11.061, 1.127], [6.334, 1.118, 12.568], [7.684, 13.032, 13.283], [6.567, 11.248, 5.489], [3.487, 9.694, 7.062], [8.065, 2.236, 11.054], [7.404, 9.451, 6.956], [0.842, 3.461, 9.944], [4.072, 11.609, 8.573], [4.605, 9.947, 4.822], [9.573, 10.565, 0.544], [3.136, 3.367, 7.362], [1.128, 13.669, 10.678], [7.849, 10.954, 8.853], [9.304, 3.316, 8.201], [12.709, 1.095, 8.424], [6.509, 4.717, 7.502], [3.244, 11.575, 3.526], [5.333, 6.565, 6.366], [1.058, 9.094, 13.842], [0.111, 10.566, 8.387], [3.474, 13.58, 4.909], [7.141, 4.583, 11.146], [12.535, 2.483, 10.437], [5.214, 4.15, 9.582], [12.147, 11.729, 9.624], [5.2, 3.161, 6.022], [2.51, 1.715, 10.305]], "Ge": [[11.839, 9.773, 0.966], [1.501, 13.734, 6.402], [11.214, 7.679, 7.056], [13.018, 10.989, 6.167], [9.621, 3.779, 5.782], [7.765, 4.699, 2.574], [11.378, 4.291, 9.178], [10.054, 11.786, 8.142], [2.793, 5.692, 12.379], [4.785, 12.787, 1.907], [4.166, 6.93, 10.595], [10.111, 1.624, 1.655], [8.281, 13.803, 1.683], [13.146, 2.831, 6.744], [11.281, 9.627, 10.67], [3.119, 5.855, 7.059], [12.513, 0.42, 0.175], [5.049, 12.863, 6.678], [13.458, 4.211, 13.629], [2.615, 6.314, 0.943], [6.883, 10.676, 2.862], [1.458, 2.265, 5.922], [10.251, 4.154, 1.982], [8.932, 9.09, 10.017], [6.174, 1.811, 9.522], [3.757, 1.984, 3.02], [5.894, 4.392, 13.277], [1.342, 4.738, 3.674], [0.311, 8.068, 6.46], [1.724, 12.494, 8.551], [8.212, 6.707, 12.926], [10.267, 1.047, 8.202], [11.921, 4.979, 3.777]], "Se": [[10.467, 1.157, 13.16], [5.87, 11.584, 0.098], [2.213, 6.89, 9.001], [9.913, 6.024, 5.056], [2.636, 12.335, 12.085], [12.991, 12.176, 13.073], [3.336, 0.539, 1.039], [5.335, 13.807, 10.636], [11.955, 0.221, 2.444], [0.247, 5.781, 1.556], [13.316, 13.197, 5.34], [3.672, 4.948, 2.635], [9.234, 11.699, 2.673], [3.989, 9.268, 11.422], [2.076, 6.977, 5.215], [1.246, 2.067, 3.52], [12.451, 7.81, 9.551], [0.168, 9.6, 4.567], [6.001, 6.601, 0.216], [3.726, 3.518, 12.812], [7.626, 8.376, 3.177], [8.053, 2.813, 4.314], [6.307, 1.134, 7.119], [2.926, 8.686, 1.412], [6.848, 2.923, 0.993], [7.484, 8.786, 11.858], [10.732, 10.155, 6.228], [11.854, 8.544, 12.763], [6.448, 0.078, 3.2], [12.873, 5.068, 7.456], [9.712, 13.455, 6.426], [11.597, 2.6, 4.911], [0.447, 1.97, 13.787], [9.575, 13.693, 10.065], [11.128, 4.673, 13.669], [11.295, 8.064, 2.572]]}}, "run_times": ["melt and quench on a learned NEP in LAMMPS, and an anneal on PET-MAD-S 1.6, 6 runs (97 to 103 atoms): 803 to 1,017 s each on 4 vCPUs (AMD EPYC, Intel Xeon).", "r²SCAN+rVV10 relaxation in VASP, 6 runs (97 to 103 atoms): 414 to 1,389 s each on 16 vCPUs (AMD EPYC, Intel Xeon).", "r²SCAN response to a field in VASP, 4 runs (97 to 103 atoms): 1,631 to 2,860 s each on 16 vCPUs (AMD EPYC, Intel Xeon).", "r²SCAN+rVV10 force constants in VASP, 4 runs (97 to 103 atoms): 523 to 864 s each on 16 vCPUs (AMD EPYC, Intel Xeon).", "r²SCAN+rVV10 elastic constants in VASP, 6 runs (97 to 103 atoms): 691 to 1,587 s each on 16 vCPUs (AMD EPYC, Intel Xeon).", "HSE06 levels in VASP, 4 runs (97 to 103 atoms): 171 to 240 s each on 16 vCPUs (AMD EPYC, Intel Xeon).", "r²SCAN optical spectrum in VASP, 4 runs (97 to 103 atoms): 338 to 764 s each on 16 vCPUs (AMD EPYC, Intel Xeon)."]}